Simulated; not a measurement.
{"material": "amorphous Co₆₅Nb₂₀Si₁₅", "nominal_atomic_percent": {"Co": 65.0, "Nb": 20.0, "Si": 15.0}, "how_its_cells_were_made": "The learned potential PET-OMat-S 1.0 cooled 4 melts of about 100 atoms (starting temperature 2000 to 2200 K) at 22 to 69 K/ps, with its pressure corrected to DFT's, to 45% of their starting temperature, and then to 300 K in a few ps. VASP, in r²SCAN at one k-point, with collinear spin from a ferromagnetic start, then relaxed each glass's atoms and volume at 0 K. So fast a quench leaves more disorder than a real glass has, and the composition may really crystallise or unmix.", "cell": "Number 2 of 4. One cell's values scatter about the glass's.", "atoms_in_the_cell": {"Co": 66, "Nb": 20, "Si": 15}, "structure": {"method": "A learned potential's quench, relaxed in r²SCAN by VASP.", "cubic_cell_side_angstrom": 10.722, "positions_angstrom": {"Co": [[3.14, 5.58, 6.45], [0.91, 3.56, 5.07], [1.27, 3.72, 2.61], [6.81, 8.32, 8.78], [6.58, 4.5, 3.02], [0.61, 0.4, 10.57], [8.2, 6.5, 4.0], [6.7, 10.53, 5.02], [8.49, 1.42, 7.96], [5.38, 9.17, 0.32], [2.03, 7.42, 7.58], [1.7, 6.81, 10.03], [1.31, 7.79, 2.33], [5.12, 3.17, 0.93], [3.52, 1.73, 7.34], [4.99, 4.83, 9.85], [9.61, 7.0, 5.86], [10.53, 7.24, 8.36], [0.11, 5.81, 3.72], [7.23, 5.55, 6.31], [8.81, 0.83, 10.31], [0.22, 10.62, 3.93], [5.75, 7.15, 3.35], [3.04, 9.89, 6.65], [9.26, 5.11, 7.77], [2.35, 1.46, 3.62], [1.68, 2.38, 9.09], [3.93, 8.35, 2.21], [7.1, 5.29, 8.75], [4.09, 2.52, 9.53], [4.89, 5.57, 1.81], [7.64, 3.41, 7.26], [7.79, 8.68, 0.48], [2.49, 8.67, 0.43], [1.83, 10.16, 1.95], [6.2, 1.57, 3.18], [0.05, 8.19, 0.26], [3.17, 10.68, 10.4], [3.44, 3.31, 5.33], [9.75, 0.67, 5.81], [6.9, 4.88, 0.53], [0.57, 5.44, 6.5], [6.83, 10.61, 9.4], [5.26, 6.61, 7.63], [0.51, 3.19, 0.46], [8.49, 0.56, 3.52], [10.4, 2.89, 7.12], [6.1, 1.38, 7.24], [7.24, 0.43, 1.21], [1.51, 7.23, 5.28], [8.18, 2.88, 3.61], [8.97, 3.97, 10.39], [9.48, 7.4, 2.14], [0.43, 5.73, 1.01], [8.83, 9.25, 4.64], [5.47, 9.54, 7.05], [1.3, 9.09, 9.11], [2.55, 5.89, 2.16], [3.47, 7.06, 4.06], [5.25, 0.98, 0.2], [10.63, 0.48, 8.14], [9.43, 1.99, 1.6], [2.78, 1.88, 0.98], [6.07, 3.16, 5.1], [4.79, 9.18, 4.47], [3.91, 6.91, 0.24]], "Nb": [[9.22, 4.62, 2.13], [5.03, 3.91, 7.43], [9.39, 9.35, 9.32], [1.47, 1.28, 5.96], [8.88, 6.47, 10.34], [0.34, 9.24, 6.55], [2.81, 4.32, 0.24], [8.03, 9.97, 7.01], [2.38, 9.53, 4.3], [0.58, 4.79, 9.07], [9.74, 9.97, 1.79], [6.8, 2.72, 9.58], [6.76, 7.88, 5.62], [4.3, 0.15, 2.33], [4.03, 3.27, 3.03], [3.97, 8.46, 8.91], [4.5, 0.95, 5.22], [5.17, 5.44, 4.95], [9.1, 4.34, 5.21], [6.91, 9.25, 2.86]], "Si": [[2.11, 3.62, 7.2], [10.13, 2.38, 9.35], [4.68, 0.3, 8.65], [8.33, 7.19, 7.73], [2.31, 5.11, 4.32], [0.81, 1.39, 1.97], [3.29, 5.73, 8.71], [10.3, 2.16, 3.95], [3.95, 7.81, 6.16], [10.61, 8.17, 4.03], [7.32, 2.79, 1.45], [6.08, 6.88, 10.3], [7.78, 1.75, 5.62], [2.14, 0.26, 8.39], [7.31, 6.66, 1.84]]}}, "density": {"method": "The volume that VASP's r²SCAN gave after the learned potential's quench.", "known_error": "Against 31 measured amorphous metals it was 3% high on average, and its root-mean-square error in a change was 9%.", "g_per_cm3": 8.31}}